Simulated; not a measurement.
{"formula": "NbOF3", "space_group": "P4_2/mnm", "property": "Bader charges", "method": {"name": "r²SCAN+rVV10, with Bader's analysis of the density", "program": "our DFT code", "known_error": "In our tests on over 100 crystals, our DFT code's and VASP's mean charges of an element differed by 0.01 e in the median, and by about 0.3 e at most, in perchlorates, where our DFT code's match a calculation with all the electrons."}, "notes": ["Sites are numbered by element in the order of the structure's list, and are given only where an element's atoms differ by 0.05 e or more.", "A Bader charge is not an oxidation state: in a salt it's usually smaller, and in an alloy it also counts how the atoms share the space.", "Our own script averages the atoms' charges, and gives any maximum of the density on a bond between two like atoms of a non-metal or metalloid to those atoms.", "The remaining notes are on the crystal's structure and ground state.", "In a wide-gap oxide of Ti, V, Nb, Ta, Mo or W, the gap in r²SCAN+rVV10 is typically 0 to 15% below the measured edge of absorption, by our tests."], "structure": {"cell": {"a": 8.324, "c": 3.788}, "sites": [["Nb", "4f", 0.1461, 0.1461, 0], ["O", "4g", 0.3744, 0.6256, 0], ["F", "4g", 0.1042, 0.8958, 0], ["F", "8i", 0.1226, 0.3656, 0]], "relaxed_in": "r²SCAN+rVV10", "starting_structure": "a calculated one from the Materials Project"}, "values": {"mean_charges_e": {"Nb": 3.04, "O": -1.11, "F": -0.65}, "charges_of_unlike_sites_e": {"F1": -0.74, "F2": -0.6}, "mean_basin_volumes_Å3": {"Nb": 9.0, "O": 14.1, "F": 14.2}}, "ground_state": {"method": "r²SCAN+rVV10", "program": "our DFT code", "energy_above_hull_meV_per_atom": 64, "magnetic_order": "none"}, "notes_on_the_results": {"notes": ["The remaining notes are on the crystal's structure and ground state.", "The crystal lies 64 meV per atom above another structure of this formula, one from our own calculations in space group Cmcm."]}, "run_times": {"this_property": ["Our DFT code, r²SCAN+rVV10 single point with Bader charges (20 atoms, 160 k-points): 33 s on 4 vCPUs (Intel Xeon)."]}}